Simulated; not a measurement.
{"formula": "LuAsP4", "space_group": "P2_1/m", "property": "orbital make-up of the electronic states", "method": {"name": "r²SCAN, with Löwdin's projections of the states", "program": "our DFT code", "known_error": "In our tests on 61 crystals, our DFT code and VASP agreed within 0.05 eV on a centre and 1 point on a share nine times in ten, but another choice of orbitals often changes a share by 10 to 60% of itself, and typically moves a centre by 0.1 eV, or by 0.3 for an early metal's d and 0.7 for a metal's p."}, "notes": ["Our DFT code projects the states on free atoms' orbitals, made orthogonal by Löwdin's method, and our own script averages over energy, so counts and shares are approximate.", "A shell's centre is the mean energy of the middle 80% of its filled states, over all its element's atoms, and its marks are the means around their 10% and 90% points. Its count includes its share of the bonds, so a formally empty shell has one too.", "Energies are from the valence-band top, and states are counted down to −12 eV, or −17 for Lu 5d, As 4s, As 4p and P 3p. A shell may have gaps between its marks, so its centre is a mean and needn't be a level. Weight in a distant band can pull a mark far out, and the centre too.", "The shares of the highest filled and the lowest empty state are means over any states that are degenerate with them. Those within 0.3 eV can differ, since a flatter band nearby can outweigh that state.", "The rest of the states lies in shells that aren't named, such as most elements' outer s, or in no orbital, as between the atoms. Most metals' empty p shells aren't projected on, so their neighbours' counts and shares take in part of that weight.", "The d shell of Lu is wide enough to take in part of the neighbours' states, so its weight in the filled states can be too high.", "r²SCAN puts Lu's filled 4f levels too high, so their centre is too shallow.", "These states are calculated without spin–orbit coupling, which would split Lu 4f."], "caution": "The crystal's structure or ground state is in some doubt; see the notes after the results.", "values": {"filled_shells": {"Lu 5d": {"electrons_per_atom": 2.0, "centre_eV": -2.82, "lower_mark_eV": -10.2, "upper_mark_eV": -0.5}, "Lu 4f": {"electrons_per_atom": 14.0, "centre_eV": -4.65, "lower_mark_eV": -4.7, "upper_mark_eV": -4.6}, "As 4s": {"electrons_per_atom": 1.6, "centre_eV": -10.35, "lower_mark_eV": -14.0, "upper_mark_eV": -5.0}, "As 4p": {"electrons_per_atom": 3.5, "centre_eV": -2.86, "lower_mark_eV": -7.7, "upper_mark_eV": -0.8}, "P 3p": {"electrons_per_atom": 3.5, "centre_eV": -3.76, "lower_mark_eV": -9.7, "upper_mark_eV": -0.8}}, "shares_within_0.3_eV_of_the_valence_band_top_percent": {"P 3p": 73, "Lu 5d": 15, "As 4p": 8, "the rest": 5}, "shares_within_0.3_eV_of_the_conduction_band_bottom_percent": {"P 3p": 44, "Lu 5d": 16, "As 4p": 15, "the rest": 25}, "shares_of_the_highest_filled_state_percent": {"P 3p": 78, "Lu 5d": 18, "As 4p": 1, "the rest": 3}, "shares_of_the_lowest_empty_state_percent": {"P 3p": 45, "Lu 5d": 14, "As 4p": 14, "the rest": 27}}, "structure": {"cell": {"a": 4.953, "b": 9.42, "c": 5.342, "beta": 102.05}, "sites": [["Lu", "2e", 0.0161, 0.25, 0.1569], ["As", "2e", 0.746, 0.25, 0.6144], ["P", "4f", 0.2851, 0.0257, 0.9053], ["P", "4f", 0.3825, 0.0904, 0.5455]], "relaxed_in": "r²SCAN", "starting_structure": "a calculated one, made by putting other elements into a structure from the Materials Project or the Crystallography Open Database and relaxing it with the learned potential PET-OMat"}, "ground_state": {"method": "r²SCAN", "program": "our DFT code", "energy_above_hull_meV_per_atom": 27, "magnetic_order": "none"}, "notes_on_the_results": {"notes": ["The remaining notes are on the crystal's structure and ground state.", "In r²SCAN, a gap as narrow as this crystal's is often half the real one, or less."]}, "run_times": {"this_property": ["Our DFT code, r²SCAN single point with density of states (12 atoms, 108 k-points, 792-point k-mesh for the density of states): 48 s on 16 vCPUs (Intel Xeon)."]}}